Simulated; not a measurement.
{"formula": "CsCaH3", "space_group": "Pm-3m", "property": "electric field gradients and quadrupole couplings", "method": {"name": "r²SCAN", "program": "our DFT code", "known_error": "In our tests on 74 crystals, 83 quadrupole couplings of various elements lay typically 10% from the measured ones, and within 25% four times in five, though small ones can be far off."}, "notes": ["The gradients are for atoms at rest. Vzz is the tensor's principal value of largest size. A coupling is the size of eQVzz/h, for the isotope's tabulated quadrupole moment Q (Stone, IAEA, INDC(NDS)-0833, 2021).", "Our tests had no ²H.", "The remaining notes are on the crystal's structure and ground state.", "The gap in r²SCAN is typically 20 to 30% too narrow, by our tests."], "caution": "The crystal's structure or ground state is in some doubt; see the notes after the results.", "values": {"sites": {"Cs": {"Vzz_1e21_V_per_m2": 0.0}, "Ca": {"Vzz_1e21_V_per_m2": 0.0}, "H": {"Vzz_1e21_V_per_m2": 0.36, "asymmetry": 0.0, "Vzz_axis": "along ⟨100⟩ (towards a neighbouring Ca)", "isotope": "2H", "quadrupole_coupling_size_MHz": 0.025, "highest_NQR_line_MHz": 0.019}}}, "structure": {"cell": {"a": 4.603}, "sites": [["Cs", "1a", 0, 0, 0], ["Ca", "1b", 0.5, 0.5, 0.5], ["H", "3c", 0, 0.5, 0.5]], "relaxed_in": "r²SCAN", "starting_structure": "a calculated one from the Materials Project"}, "ground_state": {"method": "r²SCAN", "program": "our DFT code", "energy_above_hull_meV_per_atom": 6, "magnetic_order": "none"}, "repeats": [{"of": "a calculation of field gradients", "report": ["Electric field gradients at H, by VASP in r²SCAN, for the crystal at rest. Vzz is the tensor's principal value of largest size, in 10²¹ V/m², and η its asymmetry. C_Q is the size of eQVzz/h, for ²H, which has spin 1 and Q = +2.858 mb. Every atom is held where it was in our DFT code's calculation of the field gradients.", "H: Vzz = +0.36 along ⟨100⟩ (towards a neighbouring Ca) and η = 0, so ²H has C_Q = 0.025 MHz and its highest NQR line at 0.019 MHz.", "Among this site's atoms, Vzz lies along 3 different directions.", "Vzz at other sites: Cs 0 by symmetry, Ca 0 by symmetry.", "In our tests in r²SCAN, gradients of under 10²¹ V/m² differed between the two codes by 0.09 × 10²¹ or more at one site in ten.", "The number of sites follows from the structure, which the repeat holds, so it isn't checked."]}], "notes_on_the_results": {"notes": ["Among the atoms of H, Vzz lies along 3 different directions.", "The remaining notes are on the crystal's structure and ground state.", "Learned potentials relaxed some other structures of this formula and put them higher, and DFT didn't calculate them, so one may still be lower."]}, "run_times": {"this_property": ["Our DFT code, r²SCAN single point with electric field gradients (5 atoms, 500 k-points): 3 s on 4 vCPUs (AMD EPYC)."]}}